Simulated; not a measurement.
{"series": "Interstitial H, in a stack of amorphous Al₂O₃ between Pt(111) electrodes, by its depth", "what_changes": "its depth", "about": "These values are gathered from the members' own records, and the series may have further members that aren't given here. A pair of members is compared in the methods that have both. The methods disagree on it if two put it in opposite orders, each by more than any stated margin, and it's otherwise too close to tell if one is within that margin. Signs are counted likewise. A percentage is null where the mean size is within the margin. Agreement between methods doesn't show that they're right.", "quantities": [{"quantity": "the formation energy at the electrode's Fermi level, with atoms from their elements, in eV", "methods_and_checks": ["Plane-wave PAW DFT, with waves that fade out about a cutoff of 510 eV and end at 561, a shifted 2×2×1 k-mesh and 0.2 eV of Gaussian smearing, extrapolated to none. The meta-GGA r²SCAN relaxed all the atoms, and so did the screened hybrid HSE06 for a defect that was put over 3.5 Å into the oxide. The other values, with the meta-GGA LAK's and the GGA PBEsol's, are single points on r²SCAN's structures. Each functional's last run had a search for lower electronic states, and a free spin unless a note says otherwise. A hybrid gives the oxide the widest gap of these, and is the least suited to the metal. Against 10 measured barriers for electrons, in stacks with stoichiometric interfaces, HSE06 was 1.34 eV off on average (42% of their size), mostly too low. That failed our check, as it did no better between like cases than predicting no change. Against 8 measured barriers for electrons, in stacks with oxidised interfaces, HSE06 was 0.80 eV off on average (25% of their size), mostly too low. That failed our check, as it did no better between like cases than predicting no change. A defect's shift of the barrier had the measured sign in 9 of 9 cases in HSE06, as a median over sites, though 7 of those medians were under 0.1 eV. No formation energy or size of a shift was checked. The members also differ in their sites' own bonding. The cell is neutral, so any charge on the defect comes from the electrodes, whose Fermi level sets it. Every value is for this cell's 9.9 × 10¹³ defects per cm², with no correction to a lone defect. Inside the oxide that density favours smaller charges, lowers a positive defect's levels and raises a negative one's. No value has vibrations or temperature. In r²SCAN this glass's bands lie about 0.5 eV lower in its middle than near its faces, which a charged defect feels, and which the given edges average out. "], "members": [{"member": "1.1 Å from the electrode's outer plane at interface 1", "note": "With a free spin HSE06 makes a false magnet of this electrode (0.50 μB on its average atom), so its values here have no spin. With a free spin LAK makes a false magnet of this electrode (0.47 μB on its average atom), so its values here have no spin.", "HSE06": -0.49, "LAK": -0.27, "r²SCAN": -0.41, "PBEsol": -0.57}, {"member": "8.7 Å from the electrode's outer plane at interface 1, in the amorphous Al₂O₃", "note": "Its charge state is +1 in HSE06, LAK and r²SCAN. In HSE06 and r²SCAN the bonding also changed over 5 Å from the defect (Al131–O201 and Al84–O201), which is particular to this model, and the bands' shifts include that dipole. By a continuum model that is good to about a factor of two, with a charge of +1 its periodic copies raise the formation energy by roughly 0.1 eV, against a lone defect's between the same electrodes. With a free spin HSE06 makes a false magnet of this electrode (0.50 μB on its average atom), so its values here have no spin. With a free spin LAK makes a false magnet of this electrode (0.47 μB on its average atom), so its values here have no spin.", "HSE06": 0.26, "LAK": 0.31, "r²SCAN": 0.32}], "agreement": {"margin": 0.05, "all methods": {"on_each_member's_sign": {"agree": 2, "disagree": 0}, "on_each_pair's_order": {"agree": 1, "disagree": 0}}, "LAK against HSE06": {"on_each_member's_sign": {"agree": 2, "disagree": 0}, "on_each_pair's_order": {"agree": 1, "disagree": 0}, "mean_difference": 0.135, "mean_absolute_difference_as_percent_of_the_mean_size": 36.0, "mean_absolute_difference_in_changes_between_members_as_percent_of_their_mean_size": 22.7}, "r²SCAN against HSE06": {"on_each_member's_sign": {"agree": 2, "disagree": 0}, "on_each_pair's_order": {"agree": 1, "disagree": 0}, "mean_difference": 0.07, "mean_absolute_difference_as_percent_of_the_mean_size": 18.7, "mean_absolute_difference_in_changes_between_members_as_percent_of_their_mean_size": 2.7}}}]}